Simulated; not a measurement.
{"formula": "La2YRhO6", "space_group": "P2_1/c", "property": "point defect", "of": {"defect": "Rh vacancy"}, "method": {"name": "HSE06 supercell at one k-point, with the atoms held where r²SCAN left them after a search in PBEsol, and corrected for its size", "program": "VASP 6.6.1, with our DFT code for the band gap and the permittivities, and pydefect 0.10.1 for the correction", "known_error": "This sort of defect wasn't checked systematically, but donors' levels deeper than 0.1 eV were 0.3 eV from measured ones on average, and anion vacancies' 0.5 eV; it binds localised holes less deeply than our study in r²SCAN, by up to 2 eV in the widest gaps."}, "notes": ["Charges from +1 to −3 were calculated, in a supercell of 80 atoms whose images lie 11.4 Å apart. There, at one mean-value k-point, away from Γ, VASP relaxed 33 defect structures with PBEsol, and then, with r²SCAN, the best at each charge that the defect held. A relaxation stops, often at its first step in the second functional, once it is predicted to gain under 4 meV more in the first or 8 meV in the second, and that gain is counted. One that runs out of steps may have up to 50 meV left. The size correction (after Kumagai and Oba) uses a static permittivity of 21 to 23 by axis.", "At a charge of −1 or above, the vacancy's holes can bond the anions around it in many ways. So further starting structures brought those anions together, or moved one towards the empty site. The most promising new structures, if any, were also relaxed in r²SCAN, and count where it finds them clearly lower. A still lower one isn't ruled out.", "In such a compound of Rh, HSE06's gap may be too wide as well as too narrow, and the levels' depths err with it.", "The remaining notes are on the crystal's structure and ground state.", "In our tests on compounds of Rh, Ir, Pd, Pt or Au with oxygen or a halogen, the gap in r²SCAN was typically 30 to 50% narrower than HSE06's, which may itself be too wide."], "caution": "Some of these results are doubtful; see the notes after them.", "values": {"host_band_gap_eV": 3.63, "stable_charges": null, "transition_levels": [{"charges": "0/-1", "above_valence_band_eV": null, "below_conduction_band_eV": null}, {"charges": "-1/-2", "above_valence_band_eV": null, "below_conduction_band_eV": null}, {"charges": "-2/-3", "above_valence_band_eV": 0.6, "below_conduction_band_eV": 3.03}]}, "structure": {"cell": {"a": 5.712, "b": 5.904, "c": 9.88, "beta": 124.25}, "sites": [["La", "4e", 0.2673, 0.0536, 0.7509], ["Y", "2a", 0, 0, 0], ["Rh", "2d", 0.5, 0, 0.5], ["O", "4e", 0.1536, 0.0382, 0.2612], ["O", "4e", 0.2649, 0.6949, 0.0554], ["O", "4e", 0.3678, 0.2098, 0.0563]], "relaxed_in": "r²SCAN", "starting_structure": "a calculated one from the Alexandria database"}, "ground_state": {"method": "r²SCAN", "program": "our DFT code", "energy_above_hull_meV_per_atom": 32, "magnetic_order": "none"}, "notes_on_the_results": {"notes": ["VASP then ran HSE06 on two of the defect's structures and on the perfect cell, with the atoms held. Those are the states that were stable in r²SCAN or might become so, and the hybrid hasn't tested any other charge. The valence-band top is the perfect cell's highest level, moved by r²SCAN's step from its k-point to the true top, and the gap of 3.6 eV is HSE06's by our DFT code.", "As the Fermi level rises through the gap, the defect's charge seems to go from 0 to −1, then −2, then −3. (0/−1) isn't settled: at a charge of 0, a further hole may well be held like the one before it, but this method can't show by how much. (−1/−2) isn't settled: at a charge of −1, a further hole may well be held like the one before it, but this method can't show by how much. (−2/−3) lies 0.60 eV above the valence-band top and 3.03 eV below the conduction-band bottom. It isn't known whether the defect can turn positive.", "Counting from the valence-band top, the study from r²SCAN's energies, in the same gap, has (0/−1) not settled; (−1/−2) not settled; (−2/−3) at 0.87 eV. That study's energy at a charge of −2 isn't plain r²SCAN's, whose self-interaction tends to spread a carrier. The trapped hole's energy is taken from its orbital, as calculated in the same structure without that carrier. Not all of that study's levels are settled.", "At a charge of −3, its 6 nearest O (at first 2.07 Å away) move about 0.2 Å outwards. At a charge of −2, with one unpaired electron and 70% of the atoms' spin on one Rh, its 6 nearest O (at first 2.07 Å away) move about 0.2 Å outwards.", "With self-interaction taken out, the study in r²SCAN traps a hole 0.87 eV from the valence-band top, at a charge of −2. Methods can differ by half an eV or more on such a carrier, even on one structure."]}, "run_times": {"this_property": ["Our DFT code, r²SCAN single point (20 atoms, 36 k-points): 19 s on 4 vCPUs (Intel Xeon).", "Our DFT code, HSE06 single point with band energies (20 atoms, 36 k-points, bands at 6 k-points): 3.5 min on 16 vCPUs (Intel Xeon).", "Our DFT code, r²SCAN single point with band energies (20 atoms, 80 k-points, bands at 4 k-points): 24 s on 4 vCPUs (Intel Xeon).", "Our DFT code, r²SCAN DFPT Γ-point phonons, permittivity and Born charges with their ground state (20 atoms, 60 k-points, further k-points of its own for the field's response): 96 s on 16 vCPUs (Intel Xeon).", "pydefect, finite-size charge corrections, 40 runs: 1 to 4 s each on 4 vCPUs, summing to 90 s.", "Its runs, timed or not, include those on the perfect crystal, and the semilocal search for the defect's structures."]}}